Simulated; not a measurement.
{"material": "amorphous SiO₂/largely crystalline HfO₂ with an oxide layer of 75% Pr and 25% Zr", "family": "dipole layers between amorphous silica and largely crystalline hafnia", "design": {"dopant": "Zr", "codopant": "Pr", "share": 75}, "added_cations_1e14_per_cm2": {"Pr": 5.44, "Zr": 1.81}, "method": "Learned potentials made this structure. NEP89 quenched the two films, and PET-MAD relaxed them, and then, with every mass set to 25 u, melted the middle of the stack at 5000 K, held it at 3200 K for 4.5 ps, cooled it to 1400 K in 9 ps and then to 100 K, and relaxed it. r²SCAN in our DFT code at 500 eV (PAW, Γ point, dipole correction) then relaxed it for up to 12 steps, towards 0.12 eV/Å. Atoms tagged 0 stayed where the potentials put them, and those tagged 2 moved as one body. The undoped stacks' and crystalline oxides' values were calculated beforehand in our DFT code, with the same PAW files. A threshold shift is the vacuum step of a blank, which is the same stack with a layer of HfO₂, less this stack's. The learned potential is poor for open 4f shells, so it melted La in place of Pr, and only the DFT relaxation tells the two apart. There Pr is trivalent, with its 4f electrons held in the core, so their levels are left out of the gap.", "check_against_measurements": "This method missed its check: for six elements, differences between mean shifts were 0.32 V off, where 0.25 was allowed and predicting no change gives 0.44. That supports a large change's direction, and not its size. The other quantities are unchecked. No measured shift was compared for Pr. No measured shift was compared for Zr.", "limits": "There is no silicon channel, gate metal or fixed charge, and the layer was put at the interface by hand. The potentials have no explicit long-range electrostatics. PET-MAD's energies favour large dipoles more than r²SCAN's do, so it probably exaggerates differences between layers. The slab's free faces can set its gap. The melt's height is fixed by an assumed volume for each oxide, which the added thickness mostly repeats.", "note": "This is one small glass. Its step scatters from glass to glass by 0.6 to 1.2 V, depending on the layer, so only the mean of many is a prediction. A state's shares are as our DFT code divides it among the atoms, and another division would give other shares.", "caution": "Some of these results are doubtful; see the notes after them.", "zero_of_the_shifts": "The blank only adds HfO₂ to HfO₂, which should shift nothing, yet its vacuum step lies 0.26 ± 0.05 V from that of the stack with no layer, for an unknown cause. So the zero of these shifts is unsure by about that much, and those from the blank were mostly more negative than the measured ones.", "threshold_shift_of_all_cells_V": {"mean": -0.411, "standard_error": 0.062, "cells": 128, "mean_from_the_stack_with_no_layer": -0.146}, "r2SCAN": {"vacuum_step_hafnia_less_silica_eV": -1.474, "slab_gap_eV": 4.249, "highest_filled_state_shares": {"O": 0.95, "Si": 0.0, "Hf": 0.04, "Pr": 0.01, "Zr": 0.0}, "lowest_empty_state_shares": {"O": 0.38, "Si": 0.0, "Hf": 0.52, "Pr": 0.04, "Zr": 0.05}, "threshold_shift_V": -0.171, "largest_force_left_eV_per_angstrom": 0.7, "dopants": {"Pr": {"effective_coordination_number": 6.46, "oxygen_bond_angstrom": 2.457, "share_of_its_oxygens_on_Si": 0.26, "share_of_its_oxygens_on_Hf": 0.76}, "Zr": {"effective_coordination_number": 4.54, "oxygen_bond_angstrom": 2.053, "share_of_its_oxygens_on_Si": 0.12, "share_of_its_oxygens_on_Hf": 0.62}}, "Si_O_Si_bridges": 42, "oxygens_on_one_Si": 12, "O_O_bonds": 0}, "structure_from_the_learned_potentials": {"cell_angstrom": [10.5, 10.5, 29.0], "elements": "O O O O O O Si Si Si O O O Si O Si Si Si Si O O O O O Si O O O Si O O Si O O O Si O O O Si O O Si O O O O O Si Si O Si O O O O O Si O O Si O Si O Si Si Si O O Si O O O O Hf Hf O Hf Hf O O Hf O O O Hf O O O O O O O Hf O Hf O O O O O Hf Hf O O O Hf Hf Hf O Hf O Hf O O O Hf O Hf O O O O O Hf O O O O O Hf O O Hf O Hf O O O Hf O O Hf Hf O Pr O O O O Pr Pr O Pr O O Zr Zr O O Pr O O O Pr O", "tags": "110011000000110100011000011101011011011011000001000010111000010101010111122221121222212121222121212221222112111121121212212111122212111111112212111111111111111111111", "positions_angstrom": [[1.023, 5.564, 11.518], [3.408, 5.337, 10.454], [2.245, 6.961, 5.815], [9.739, 0.756, 5.028], [0.352, 1.221, 10.752], [6.518, 10.344, 10.213], [4.377, 3.445, 6.596], [8.325, 4.834, 6.377], [2.793, 5.748, 6.743], [3.972, 4.904, 5.964], [1.731, 2.239, 8.666], [9.006, 8.667, 5.356], [4.306, 0.712, 11.487], [4.828, 7.313, 13.127], [6.05, 4.673, 8.604], [7.475, 9.6, 11.259], [5.438, 9.182, 6.432], [8.047, 7.608, 6.153], [8.058, 1.578, 6.799], [2.098, 3.192, 11.156], [4.191, 7.807, 10.471], [2.16, 9.079, 7.566], [0.265, 2.458, 6.605], [9.608, 6.411, 8.388], [4.755, 3.789, 8.156], [6.753, 3.783, 9.752], [6.692, 8.139, 11.524], [10.4, 10.14, 10.878], [3.973, 8.956, 5.757], [7.964, 2.218, 11.448], [6.451, 1.424, 6.677], [7.042, 2.404, 14.505], [5.385, 5.141, 14.873], [10.213, 9.863, 7.235], [10.079, 5.006, 11.009], [10.341, 3.678, 10.08], [1.187, 9.284, 5.158], [5.621, 6.09, 9.21], [7.611, 8.563, 16.611], [9.506, 5.06, 7.489], [9.399, 6.073, 9.97], [2.434, 4.746, 11.611], [5.422, 9.258, 8.076], [1.712, 4.614, 7.215], [3.032, 2.526, 6.482], [6.487, 8.022, 6.026], [5.645, 2.652, 5.965], [4.072, 6.48, 9.524], [9.346, 2.083, 5.939], [3.34, 6.514, 8.056], [2.411, 8.58, 6.03], [6.914, 4.845, 7.223], [6.555, 7.466, 16.025], [8.411, 7.38, 7.762], [0.776, 9.422, 9.721], [8.908, 9.594, 10.503], [1.018, 2.55, 10.112], [0.404, 7.352, 8.159], [8.251, 6.157, 5.44], [1.647, 2.975, 7.237], [6.047, 0.08, 5.873], [5.034, 8.223, 11.822], [5.942, 1.275, 8.21], [6.598, 3.037, 11.163], [10.173, 9.781, 5.614], [5.419, 0.03, 9.071], [8.738, 3.546, 5.455], [4.735, 9.784, 12.148], [0.667, 8.96, 8.179], [3.071, 4.757, 13.085], [0.1, 9.847, 12.449], [4.053, 0.401, 9.895], [1.954, 1.826, 19.96], [2.15, 4.413, 22.439], [9.148, 4.407, 22.446], [0.399, 0.271, 22.148], [0.404, 6.996, 23.541], [6.327, 5.337, 16.661], [5.941, 9.323, 20.306], [7.402, 5.522, 22.161], [9.063, 9.752, 13.971], [7.402, 0.273, 22.155], [5.653, 5.852, 23.972], [0.383, 2.993, 21.957], [3.9, 1.743, 23.54], [6.527, 3.374, 17.098], [2.149, 0.603, 23.958], [0.32, 9.818, 15.059], [5.647, 3.041, 23.925], [8.249, 5.288, 15.758], [2.159, 8.296, 23.904], [3.918, 8.245, 21.952], [0.395, 1.744, 23.54], [5.331, 6.806, 19.716], [3.909, 6.998, 23.54], [4.886, 1.207, 16.031], [9.154, 8.294, 23.918], [6.035, 1.558, 20.153], [2.155, 5.856, 23.964], [2.142, 3.043, 23.907], [5.654, 9.658, 22.436], [0.657, 7.738, 19.957], [9.15, 0.598, 23.965], [3.903, 0.273, 22.146], [5.659, 8.294, 23.915], [7.373, 0.074, 19.68], [7.261, 7.382, 19.743], [5.653, 4.407, 22.448], [2.399, 6.906, 19.399], [0.722, 0.42, 19.253], [2.23, 4.437, 20.317], [4.098, 2.194, 20.002], [5.645, 0.598, 23.963], [9.124, 7.988, 16.684], [10.442, 4.374, 18.049], [7.398, 1.744, 23.548], [7.439, 5.813, 18.365], [9.15, 9.657, 22.438], [7.623, 1.108, 18.03], [9.157, 5.851, 23.969], [3.908, 2.994, 21.959], [6.512, 4.081, 12.426], [3.906, 5.52, 22.156], [3.203, 1.731, 17.082], [8.715, 7.899, 13.781], [9.385, 6.991, 19.448], [5.268, 4.131, 20.208], [9.141, 3.041, 23.923], [7.396, 2.991, 21.962], [2.152, 9.662, 22.432], [9.123, 9.756, 20.307], [0.4, 5.519, 22.155], [3.861, 5.343, 19.273], [0.524, 8.968, 18.394], [6.773, 1.492, 16.262], [9.822, 1.821, 19.418], [9.247, 4.328, 20.424], [4.012, 0.61, 18.662], [0.451, 3.475, 19.774], [4.379, 5.768, 17.354], [0.398, 8.244, 21.955], [7.406, 6.998, 23.547], [8.443, 2.946, 13.18], [7.408, 8.242, 21.957], [3.452, 6.507, 15.122], [9.2, 4.701, 12.352], [2.705, 2.491, 15.266], [3.246, 1.241, 12.562], [0.775, 6.563, 16.25], [1.396, 1.084, 13.909], [4.618, 3.053, 13.882], [3.641, 3.273, 18.318], [7.479, 3.356, 19.361], [5.328, 2.036, 11.478], [7.643, 10.311, 12.682], [0.899, 8.565, 16.473], [9.542, 5.915, 17.174], [1.935, 9.507, 20.336], [7.663, 9.985, 15.735], [3.94, 8.791, 19.1], [1.481, 0.739, 17.401], [2.868, 8.409, 16.301], [9.696, 1.65, 13.888], [7.155, 6.378, 13.524], [7.186, 8.823, 18.23]]}, "structure_after_r2SCAN": {"cell_angstrom": [10.5, 10.5, 29.0], "elements": "O O O O O O Si Si Si O O O Si O Si Si Si Si O O O O O Si O O O Si O O Si O O O Si O O O Si O O Si O O O O O Si Si O Si O O O O O Si O O Si O Si O Si Si Si O O Si O O O O Hf Hf O Hf Hf O O Hf O O O Hf O O O O O O O Hf O Hf O O O O O Hf Hf O O O Hf Hf Hf O Hf O Hf O O O Hf O Hf O O O O O Hf O O O O O Hf O O Hf O Hf O O O Hf O O Hf Hf O Pr O O O O Pr Pr O Pr O O Zr Zr O O Pr O O O Pr O", "tags": "110011000000110100011000011101011011011011000001000010111000010101010111122221121222212121222121212221222112111121121212212111122212111111112212111111111111111111111", "positions_angstrom": [[1.047, 5.515, 11.575], [3.373, 5.26, 10.429], [2.245, 6.961, 5.815], [9.739, 0.756, 5.028], [0.132, 1.266, 10.511], [6.56, 10.327, 10.19], [4.377, 3.445, 6.596], [8.325, 4.834, 6.377], [2.793, 5.748, 6.743], [3.972, 4.904, 5.964], [1.731, 2.239, 8.666], [9.006, 8.667, 5.356], [4.36, 0.666, 11.451], [4.845, 7.217, 13.031], [6.05, 4.673, 8.604], [7.508, 9.513, 11.187], [5.438, 9.182, 6.432], [8.047, 7.608, 6.153], [8.058, 1.578, 6.799], [2.013, 3.11, 11.162], [4.12, 7.772, 10.45], [2.16, 9.079, 7.566], [0.265, 2.458, 6.605], [9.608, 6.411, 8.388], [4.755, 3.789, 8.156], [6.788, 3.732, 9.706], [6.666, 8.071, 11.402], [10.378, 10.183, 10.756], [3.973, 8.956, 5.757], [8.109, 2.284, 11.537], [6.451, 1.424, 6.677], [7.112, 2.082, 14.242], [5.616, 4.888, 14.629], [10.213, 9.863, 7.235], [10.094, 5.063, 10.978], [10.359, 3.782, 9.991], [1.187, 9.284, 5.158], [5.605, 6.062, 9.258], [8.016, 8.137, 16.266], [9.506, 5.06, 7.489], [9.427, 6.158, 9.971], [2.431, 4.64, 11.605], [5.422, 9.258, 8.076], [1.712, 4.614, 7.215], [3.032, 2.526, 6.482], [6.487, 8.022, 6.026], [5.645, 2.652, 5.965], [4.037, 6.427, 9.53], [9.346, 2.083, 5.939], [3.34, 6.514, 8.056], [2.411, 8.58, 6.03], [6.914, 4.845, 7.223], [6.967, 7.052, 15.655], [8.411, 7.38, 7.762], [0.83, 9.437, 9.698], [8.934, 9.49, 10.417], [0.939, 2.573, 10.057], [0.404, 7.352, 8.159], [8.251, 6.157, 5.44], [1.647, 2.975, 7.237], [6.047, 0.08, 5.873], [5.018, 8.175, 11.757], [5.942, 1.275, 8.21], [6.724, 2.982, 11.142], [10.173, 9.781, 5.614], [5.444, 0.023, 9.063], [8.738, 3.546, 5.455], [4.768, 9.73, 12.121], [0.667, 8.96, 8.179], [3.138, 4.596, 13.046], [0.196, 9.966, 12.316], [4.074, 0.369, 9.875], [2.377, 1.462, 19.123], [2.68, 4.052, 21.981], [9.677, 4.045, 21.987], [0.928, -0.09, 21.689], [0.933, 6.635, 23.082], [6.624, 4.985, 16.341], [6.433, 8.949, 19.876], [7.931, 5.161, 21.702], [9.278, 9.34, 13.706], [7.931, -0.088, 21.696], [6.182, 5.491, 23.513], [0.912, 2.632, 21.498], [4.429, 1.382, 23.082], [6.855, 3.032, 16.762], [2.678, 0.242, 23.499], [0.518, 9.536, 14.808], [6.177, 2.68, 23.466], [8.538, 4.675, 15.013], [2.688, 7.935, 23.445], [4.447, 7.884, 21.493], [0.924, 1.383, 23.081], [5.847, 6.369, 19.298], [4.438, 6.637, 23.081], [5.054, 0.874, 15.72], [9.684, 7.932, 23.459], [6.588, 1.195, 19.758], [2.684, 5.495, 23.505], [2.672, 2.682, 23.448], [6.183, 9.297, 21.977], [1.122, 7.285, 19.574], [9.68, 0.237, 23.507], [4.433, -0.088, 21.687], [6.188, 7.933, 23.457], [7.866, -0.302, 19.235], [7.759, 6.976, 19.387], [6.183, 4.046, 21.99], [2.886, 6.485, 19.047], [1.012, -0.039, 18.863], [2.698, 4.015, 19.887], [4.716, 1.794, 19.606], [6.175, 0.237, 23.504], [9.518, 7.506, 16.214], [10.865, 4.103, 17.509], [7.927, 1.383, 23.089], [8.118, 5.481, 17.759], [9.679, 9.296, 21.98], [8.015, 0.767, 17.602], [9.686, 5.49, 23.511], [4.437, 2.633, 21.5], [6.456, 4.073, 12.321], [4.435, 5.159, 21.697], [3.452, 1.346, 16.932], [9.017, 7.56, 13.322], [9.742, 6.685, 19.545], [5.859, 3.75, 19.806], [9.671, 2.68, 23.464], [7.925, 2.63, 21.504], [2.681, 9.301, 21.973], [9.709, 9.596, 19.857], [0.93, 5.158, 21.696], [4.35, 4.928, 18.948], [0.764, 8.481, 18.043], [6.952, 1.122, 15.931], [10.237, 1.531, 18.906], [9.783, 3.979, 19.96], [4.543, 0.19, 18.313], [0.917, 3.13, 19.229], [4.759, 5.456, 17.044], [0.927, 7.883, 21.496], [7.936, 6.637, 23.088], [8.574, 3.116, 13.319], [7.937, 7.881, 21.498], [3.644, 6.163, 14.893], [9.102, 4.824, 12.224], [2.895, 2.325, 15.273], [3.289, 1.213, 12.5], [1.205, 6.252, 15.658], [1.497, 0.979, 13.966], [4.772, 2.815, 13.76], [4.226, 2.915, 17.991], [8.023, 2.961, 18.888], [5.454, 1.926, 11.472], [7.764, 10.118, 12.64], [1.278, 8.293, 16.143], [9.935, 5.411, 16.33], [2.393, 9.132, 19.854], [7.972, 9.576, 15.444], [4.399, 8.347, 18.674], [1.8, 0.092, 16.943], [3.249, 8.09, 16.224], [10.071, 2.098, 13.915], [7.147, 6.255, 13.172], [7.712, 8.418, 17.87]]}, "notes_on_the_results": {"known_limit": "Where our DFT code holds a lanthanide's 4f shell in the core, it uses pslibrary's PAW files with an added f projector. That projector was set by agreement with VASP, so a repeat in VASP isn't wholly independent. "}, "run_times": ["melt and quench of 2 cells with the learned potential PET-MAD, 64 runs (165 atoms): 2,134 to 5,197 s each on 4 vCPUs (AMD EPYC, Intel Xeon).", "r²SCAN relaxation in our DFT code, 128 runs (165 atoms): 143 to 984 s each on 16 vCPUs (AMD EPYC, Intel Xeon).", "HSE06 single point in our DFT code, 4 runs (165 atoms): 661 to 1,002 s each on 16 vCPUs (AMD EPYC, Intel Xeon)."]}